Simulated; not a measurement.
{"formula": "Na5Li3Ti2S8", "space_group": "C2/c", "property": "Bader charges", "method": {"name": "r²SCAN, with Bader's analysis of the density", "program": "our DFT code", "known_error": "In our tests on over 100 crystals, our DFT code's and VASP's mean charges of an element differed by 0.01 e in the median, and by about 0.3 e at most, in perchlorates, where our DFT code's match a calculation with all the electrons."}, "notes": ["Sites are numbered by element in the order of the structure's list, and are given only where an element's atoms differ by 0.05 e or more.", "A Bader charge is not an oxidation state: in a salt it's usually smaller, and in an alloy it also counts how the atoms share the space.", "Our own script averages the atoms' charges, and gives any maximum of the density on a bond between two like atoms of a non-metal or metalloid to those atoms.", "The remaining notes are on the crystal's structure and ground state.", "The gap in r²SCAN is typically 20 to 30% too narrow, by our tests."], "structure": {"cell": {"a": 17.586, "b": 9.64, "c": 12.101, "beta": 133.39}, "sites": [["Na", "4e", 0, 0.5082, 0.25], ["Na", "8f", 0.0998, 0.0139, 0.7345], ["Na", "8f", 0.1476, 0.2541, 0.5169], ["Li", "4c", 0.25, 0.25, 0], ["Li", "8f", 0.193, 0.4986, 0.7589], ["Ti", "8f", 0.0838, 0.2649, 0.0326], ["S", "8f", 0.0859, 0.2965, 0.6766], ["S", "8f", 0.1147, 0.2802, 0.2487], ["S", "8f", 0.1287, 0.0537, 0.0075], ["S", "8f", 0.1789, 0.4374, 0.0502]], "relaxed_in": "r²SCAN", "starting_structure": "a calculated one from the Materials Project"}, "values": {"mean_charges_e": {"Na": 0.86, "Li": 0.89, "Ti": 1.8, "S": -1.32}, "charges_of_unlike_sites_e": {"S1": -1.29, "S2": -1.34, "S3": -1.35, "S4": -1.32}, "mean_basin_volumes_Å3": {"Na": 9.6, "Li": 3.7, "Ti": 10.1, "S": 36.7}}, "ground_state": {"method": "r²SCAN", "program": "our DFT code", "energy_above_hull_meV_per_atom": 0, "magnetic_order": "none"}, "run_times": {"this_property": ["Our DFT code, r²SCAN single point with Bader charges (36 atoms, 72 k-points): 29 s on 16 vCPUs (AMD EPYC)."]}}